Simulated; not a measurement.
{"formula": "CsK2Sb", "space_group": "Fm-3m", "property": "point defect", "of": {"defect": "Cs on K's site"}, "method": {"name": "r²SCAN+rVV10 supercell at one k-point, searched from several starting structures in PBEsol, corrected for its size, and set against HSE06's band edges", "program": "VASP 6.6.1, with our DFT code for the band edges and the permittivity, and pydefect 0.10.1 for the correction"}, "notes": ["Charges from +2 to −2 were calculated, in a supercell of 48 atoms whose images lie 12.1 Å apart. There, at one mean-value k-point, away from Γ, VASP relaxed 15 defect structures with PBEsol, and then, with r²SCAN+rVV10, the best at each charge that the defect held. A relaxation stops, often at its first step in the second functional, once it is predicted to gain under 4 meV more in the first or 8 meV in the second, and that gain is counted. One that runs out of steps may have up to 50 meV left. The size correction (after Kumagai and Oba) uses a static permittivity of 13.3.", "An electron that might trap itself beside it wasn't sought. Only the nearest neighbours are listed, so longer bonds may be left out.", "The remaining notes are on the crystal's structure and ground state.", "The gap in r²SCAN+rVV10 is typically 20 to 30% too narrow, by our tests.", "With spin–orbit coupling a gap in r²SCAN+rVV10 is usually too narrow, so it needn't be nearer the real one than the gap without."], "values": {"host_band_gap_eV": 1.77, "stable_charges": [0], "transition_levels": [], "formation_energy_with_fermi_level_at_valence_band_top_eV": {"0": 0.09}, "formation_energy_with_fermi_level_in_mid_gap_eV": 0.09, "growth_for_these_energies": {"favours_the_defect": "most", "chemical_potentials_from_elements_at_0_K_eV": {"Cs": 0.0, "K": -0.05}, "in_equilibrium_with": ["solid Cs₃Sb from the Materials Project"]}, "opposite_growth": {"chemical_potentials_from_elements_at_0_K_eV": {"Cs": -0.18, "K": 0.0}, "in_equilibrium_with": ["solid K₃Sb from the Materials Project"], "adds_to_formation_energy_eV": 0.23}}, "structure": {"cell": {"a": 8.547}, "sites": [["Cs", "4a", 0, 0, 0], ["K", "8c", 0.25, 0.25, 0.25], ["Sb", "4b", 0.5, 0.5, 0.5]], "relaxed_in": "r²SCAN+rVV10", "starting_structure": "a calculated one from the Materials Project"}, "ground_state": {"method": "r²SCAN+rVV10", "program": "our DFT code", "energy_above_hull_meV_per_atom": 0, "magnetic_order": "none"}, "notes_on_the_results": {"notes": ["Aligned by the mean electrostatic potential, HSE06's valence-band top lies 0.20 eV below r²SCAN+rVV10's, and its conduction-band bottom 0.12 eV below r²SCAN+rVV10's, whose gap is 1.69 eV with the supercell's settings. These values leave out spin–orbit coupling, which narrows the ground state's gap by 0.15 eV. Unless it is said below, a deep level stays put while those edges move, so its depth changes by that edge's shift.", "The defect is neutral at every Fermi level, with no level in the gap.", "At a charge of 0, it has 4 Cs at 3.76 to 3.80 Å, 4 Sb at 3.78 to 3.81 Å and 6 K at 4.20 to 4.36 Å, where K had 4 Cs at 3.70 Å, 4 Sb at 3.70 Å and 6 K at 4.27 Å."], "on_the_method": {"known_error": "This sort of defect wasn't checked systematically, but donors' levels deeper than 0.1 eV were 0.4 eV from measured ones on average, and anion vacancies' 0.6 eV; formation energies were 0.5 eV off for Schottky and Frenkel pairs, nearly all in halides, and a like calculation of neutral oxygen vacancies was 0.8 eV off."}}, "run_times": {"this_property": ["Our DFT code, r²SCAN single point, 2 runs (4 atoms): 3 s (4×4×4 k-mesh) and 3 s (6×6×6 k-mesh) on 4 vCPUs (AMD EPYC).", "Our DFT code, r²SCAN single point with band energies, 2 runs (4 atoms, 4×4×4 k-mesh): 3 s (bands at 11 k-points) and 4 s (bands at 32 k-points) on 4 vCPUs (AMD EPYC).", "Our DFT code, HSE06 single point with band energies (4 atoms, 4×4×4 k-mesh, bands at 1 k-point): 14 s on 16 vCPUs (AMD EPYC).", "Our DFT code, r²SCAN single point with band energies (4 atoms, 5×5×5 k-mesh, bands at 4 k-points): 5 s on 4 vCPUs (AMD EPYC).", "Our DFT code, r²SCAN DFPT Γ-point phonons, permittivity and Born charges with their ground state (4 atoms, 5×5×5 k-mesh, further k-points of its own for the field's response): 35 s on 4 vCPUs (AMD EPYC).", "pydefect, finite-size charge corrections, 14 runs: 2 to 3 s each on 4 vCPUs (Intel Xeon), summing to 29 s.", "Its runs, timed or not, include those on the perfect crystal, and any on an element, but not those behind its hull of competing phases."]}}